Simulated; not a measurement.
{"formula": "CsRb2Ba2Br7", "space_group": "Imm2", "property": "spin–orbit splittings at the band edges", "method": {"name": "r²SCAN with spin–orbit coupling", "program": "dft", "known_error": "In our tests on 11 semiconductors with no atom heavier than tellurium, r²SCAN's split-off energies were typically 5% under the measured ones (in Carrier and Wei, arXiv:cond-mat/0403409), while its gaps are usually too narrow, and its spin splittings have had only one test against measurement (Sakano et al., arXiv:1205.3005)."}, "notes": ["The bands, and so the gap, were made self-consistent with spin–orbit coupling, with no atom moved.", "Coordinates of k are in the reciprocal axes of the conventional cell.", "The remaining notes are on the crystal's structure and ground state.", "The gap of a halide in r²SCAN+rVV10 is typically 25 to 35% too narrow, by our tests."], "caution": "The crystal's structure or ground state is in some doubt; see the notes after the results.", "values": {"r²SCAN_gap_without_the_coupling_eV": 4.81, "r²SCAN_gap_with_the_coupling_eV": 4.75, "valence_top_at": "near k = (0.5, 0.02, 0.48)", "conduction_bottom_at": "Γ", "valence_spin_splitting_meV": 2, "valence_spin_splitting_coefficient_α_eV_Å": "under 0.05", "conduction_spin_splitting_meV": 0, "conduction_spin_splitting_coefficient_α_eV_Å": "under 0.05"}, "structure": {"cell": {"a": 6.528, "b": 26.142, "c": 6.42}, "sites": [["Cs", "2a", 0, 0, 0], ["Rb", "4d", 0, 0.2405, 0.4082], ["Ba", "4d", 0, 0.3862, 0.9188], ["Br", "2b", 0, 0.5, 0.7723], ["Br", "4d", 0, 0.1045, 0.4204], ["Br", "4d", 0, 0.265, 0.908], ["Br", "4d", 0, 0.3751, 0.4145]], "relaxed_in": "r²SCAN+rVV10", "starting_structure": "a calculated one from the Alexandria database"}, "ground_state": {"method": "r²SCAN+rVV10", "program": "dft", "energy_above_hull_meV_per_atom": 115, "magnetic_order": "none"}, "notes_on_the_results": {"notes": ["Without the coupling, neither edge is a threefold level that lies clear of the other bands, so no split-off energy is given.", "Spins at the valence edge: the band's two branches lie 1.6 meV apart. The edge lies 0.021 Å⁻¹ from the zone-boundary point k = (0.5, 0, 0.5), where time reversal makes them meet, and under 1 meV higher than the band there. Near that point they have no splitting that is linear in k, or one with a coefficient under 0.05 eV Å. The fit gives about 0.048, which is too small to be resolved here.", "Spins at the conduction edge: the band's two branches lie within 1 meV of each other. Near Γ they have no splitting that is linear in k, or one with a coefficient under 0.05 eV Å.", "The remaining notes are on the crystal's structure and ground state.", "The crystal's relaxation moved far from the starting structure."]}, "run_times": {"this_property": ["r²SCAN single point, 2 runs (12 atoms): 23 s (64 k-points) and 35 s (24 k-points) on 4 vCPUs (Intel Xeon).", "r²SCAN single point with band energies (12 atoms, 24 k-points, bands at 41 k-points): 14 s on 16 vCPUs (Intel Xeon).", "r²SCAN single point with band energies (12 atoms, 24 k-points, bands at 14 k-points): 63 s on 4 vCPUs (Intel Xeon).", "r²SCAN+SOC single point with band energies (12 atoms, 24 k-points, with a search for the band edges over many further k-points): 1.8 min on 16 vCPUs (Intel Xeon).", "Together these used 41 vCPU-minutes."]}}